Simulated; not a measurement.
{"formula": "La2CoCu", "space_group": "P2_1/m", "property": "magnetic ground state among collinear orders", "method": {"name": "r²SCAN", "program": "dft", "known_error": "On metals of V to Ni other than oxides and halides in our tests, it told rightly whether a magnet has a net moment or is an antiferromagnet in 82 of 96, made strong magnets' net moments 14% too large on average, and gave moments to 13 of 22 that have no magnetic order. Its competing phases and elements may have used any of our builds. Put on one zero, their energies agreed within 0.13 meV per atom in nine of ten, but about one magnetic run in fifty ended in another state."}, "notes": ["The moments are spins alone, and a site's is that within a sphere whose radius is about 0.4 of its atom's shortest bond.", "A label such as La1 counts that element's sites, in the structure's order.", "r²SCAN puts the magnetic metals Cr, Fe and Co too low in energy beside many of their compounds, so one that has been made can seem unstable, most of all where that element is among its competing phases.", "Plain r²SCAN's moments in the antiferromagnetic metals that we tested were about right where the measured ones are large, but 1 to 2 μB too high where those are about 2 μB or less. Plain r²SCAN also gives moments, small or large, to many metals that have no magnetic order."], "caution": "Some of these results are doubtful; see the notes after them.", "values": {"magnetic_order": "antiferromagnetic", "kind_of_order_is_decided_in_this_method": true, "net_moment_μB_per_formula_unit": 0.0, "site_moments_μB": {"La1": [0.04, -0.04], "La2": [0.12, -0.12], "Co": [1.27, -1.27]}, "list_of_orders": [{"order": "the ground state's order (spins opposed in none of the Co–Co pairs at 4.63 Å, none at 4.70 Å, all at 4.88 Å and all at 4.98 Å)", "energy_meV_per_magnetic_atom": -26}, {"order": "spins opposed in none of the Co–Co pairs at 4.63 Å, all at 4.70 Å, all at 4.88 Å and all at 4.98 Å", "energy_meV_per_magnetic_atom": -21}, {"order": "spins opposed in none of the Co–Co pairs at 4.63 Å, all at 4.70 Å, all at 4.88 Å and none at 4.98 Å", "energy_meV_per_magnetic_atom": -16.7}, {"order": "spins opposed in none of the Co–Co pairs at 4.63 Å, none at 4.70 Å, all at 4.88 Å and none at 4.98 Å", "energy_meV_per_magnetic_atom": -11.2}, {"order": "parallel spins", "energy_meV_per_magnetic_atom": 0}, {"order": "spins opposed in all of the Co–Co pairs at 4.63 Å, half at 4.70 Å, half at 4.88 Å and half at 4.98 Å", "energy_meV_per_magnetic_atom": 8.7}]}, "structure": {"cell": {"a": 5.479, "b": 4.641, "c": 8.037, "beta": 111.83}, "sites": [["La", "2e", 0.1983, 0.25, 0.4248], ["La", "2e", 0.2259, 0.25, 0.9342], ["Co", "2e", 0.6319, 0.25, 0.2777], ["Cu", "2e", 0.6212, 0.25, 0.7749]], "relaxed_in": "r²SCAN", "starting_structure": "a calculated one from the Alexandria database"}, "ground_state": {"method": "r²SCAN", "program": "dft", "energy_above_hull_meV_per_atom": 104}, "notes_on_the_results": {"notes": ["By their coarse meshes of k-points, the list's energies can be several meV off.", "Spins are parallel out to 4.75 Å, and opposed in all of the Co–Co pairs at 4.87 Å and in all at 4.91 Å. The spins form (001) layers 3.3 to 4.1 Å apart, two up and two down.", "This is the lowest state found from 16 collinear starts. The list's distances and energies, per Co, are from rougher runs with fewer k-points, on the structure relaxed from parallel spins. With the two compared states relaxed and with the full k-points, this state lies 26 meV per Co below parallel spins. The list leaves out further states, from −3.1 up."]}}